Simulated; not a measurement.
{"formula": "HfTi4Se10", "space_group": "P-3m1", "property": "electric field gradients and quadrupole couplings", "method": {"name": "r²SCAN+rVV10", "program": "dft", "known_error": "In our tests on 74 crystals, 83 quadrupole couplings of various elements lay typically 10% from the measured ones, and within 25% four times in five, though small ones can be far off."}, "notes": ["The gradients are for atoms at rest. Vzz is the tensor's principal value of largest size. A coupling is the size of eQVzz/h, for the isotope's tabulated quadrupole moment Q (Stone, IAEA, INDC(NDS)-0833, 2021). A site's number counts its element's sites in the structure's order.", "Spin–orbit coupling is left out, which can move the gradients at and beside Hf. In our tests it moved some heavy elements' by next to nothing, and Bi's in Bi₂Se₃ by over half."], "caution": "The crystal's structure or ground state is in some doubt; see the notes after the results.", "values": {"sites": {"Hf": {"Vzz_1e21_V_per_m2": -9.15, "asymmetry": 0.0, "isotope": "177Hf", "quadrupole_coupling_size_MHz": 746, "highest_NQR_line_MHz": 160}, "Ti1": {"Vzz_1e21_V_per_m2": -1.98, "asymmetry": 0.0, "Vzz_axis": "along c", "isotope": "49Ti", "quadrupole_coupling_size_MHz": 11.8, "highest_NQR_line_MHz": 2.54}, "Ti2": {"Vzz_1e21_V_per_m2": -1.98, "asymmetry": 0.0, "Vzz_axis": "along c", "isotope": "49Ti", "quadrupole_coupling_size_MHz": 11.8, "highest_NQR_line_MHz": 2.53}, "Se1": {"Vzz_1e21_V_per_m2": 2.73, "asymmetry": 0.0}, "Se2": {"Vzz_1e21_V_per_m2": -3.5, "asymmetry": 0.0}, "Se3": {"Vzz_1e21_V_per_m2": -3.47, "asymmetry": 0.0}, "Se4": {"Vzz_1e21_V_per_m2": -3.5, "asymmetry": 0.0}, "Se5": {"Vzz_1e21_V_per_m2": -3.98, "asymmetry": 0.0}}}, "structure": {"cell": {"a": 3.592, "c": 30.473}, "sites": [["Hf", "1a", 0, 0, 0], ["Ti", "2c", 0, 0, 0.203], ["Ti", "2c", 0, 0, 0.401], ["Se", "2d", "1/3", "2/3", 0.0534], ["Se", "2d", "1/3", "2/3", 0.2522], ["Se", "2d", "1/3", "2/3", 0.4503], ["Se", "2d", "1/3", "2/3", 0.6483], ["Se", "2d", "1/3", "2/3", 0.8464]], "relaxed_in": "r²SCAN+rVV10", "starting_structure": "a calculated one from the Materials Project"}, "ground_state": {"method": "r²SCAN+rVV10", "program": "dft", "energy_above_hull_meV_per_atom": 12, "magnetic_order": "none"}, "notes_on_the_results": {"notes": ["At Hf, Se1, Se2, Se3, Se4 and Se5, a coarser mesh of k-points may change the gradient by up to a quarter, or by 0.04 × 10²¹ V/m² where it is small.", "The remaining notes are on the crystal's structure and ground state.", "The ground state's bands, in r²SCAN+rVV10, touch or overlap only slightly, and that functional can close a real gap.", "Spin–orbit coupling takes the ground state's density of states at the Fermi level from 0.12 to 0.14 per eV per atom."]}, "run_times": {"this_property": ["r²SCAN+rVV10 single point with electric field gradients, 2 runs (15 atoms): 15 s (900 k-points) and 22 s (392 k-points) on 16 vCPUs."]}}